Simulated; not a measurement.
{"formula": "Ag2MgCr2O8", "space_group": "Amm2", "property": "orbital make-up of the electronic states", "method": {"name": "r²SCAN, with Löwdin's projections of the states", "program": "our DFT code", "known_error": "In our tests on 61 crystals, our DFT code and VASP agreed within 0.05 eV on a centre and 1 point on a share nine times in ten, but another choice of orbitals often changes a share by 10 to 60% of itself, and typically moves a centre by 0.1 eV, or by 0.3 for an early metal's d and 0.7 for a metal's p."}, "notes": ["Our DFT code projects the states on free atoms' orbitals, made orthogonal by Löwdin's method, and our own script averages over energy, so counts and shares are approximate.", "A shell's centre is the mean energy of the middle 80% of its filled states, over all its element's atoms, and its marks are the means around their 10% and 90% points. Its count includes its share of the bonds, so a formally empty shell has one too.", "What a shell has below the lowest energy that is counted, as in the 2s bands of N, O and F, is left out, so its count can be short.", "Energies are from the valence-band top, and states are counted down to −12 eV. A shell may have gaps between its marks, so its centre is a mean and needn't be a level. Weight in a distant band can pull a mark far out, and the centre too.", "The shares of the highest filled and the lowest empty state are means over any states that are degenerate with them. Those within 0.3 eV can differ, since a flatter band nearby can outweigh that state.", "The rest of the states lies in shells that aren't named, such as most elements' outer s, or in no orbital, as between the atoms. Most metals' empty p shells aren't projected on, so their neighbours' counts and shares take in part of that weight.", "The remaining notes are on the crystal's structure and ground state.", "The gap in r²SCAN is typically 20 to 30% too narrow, by our tests."], "values": {"filled_shells": {"Ag 4d": {"electrons_per_atom": 9.8, "centre_eV": -1.81, "lower_mark_eV": -4.1, "upper_mark_eV": -0.6}, "Cr 3d": {"electrons_per_atom": 3.9, "centre_eV": -4.96, "lower_mark_eV": -5.8, "upper_mark_eV": -2.2}, "O 2p": {"electrons_per_atom": 4.8, "centre_eV": -3.71, "lower_mark_eV": -5.5, "upper_mark_eV": -1.4}}, "shares_within_0.3_eV_of_the_valence_band_top_percent": {"Ag 4d": 55, "O 2p": 37, "Cr 3d": 4, "the rest": 3}, "shares_within_0.3_eV_of_the_conduction_band_bottom_percent": {"Cr 3d": 55, "O 2p": 33, "Ag 4d": 2, "the rest": 11}, "shares_of_the_highest_filled_state_percent": {"Ag 4d": 53, "O 2p": 41, "Cr 3d": 3, "the rest": 3}, "shares_of_the_lowest_empty_state_percent": {"Cr 3d": 57, "O 2p": 32, "the rest": 11}}, "structure": {"cell": {"a": 6.392, "b": 6.246, "c": 8.988}, "sites": [["Ag", "4c", 0.2611, 0, 0], ["Mg", "2a", 0, 0, 0.3453], ["Cr", "2a", 0, 0, 0.6438], ["Cr", "2b", 0.5, 0, 0.362], ["O", "4c", 0.2042, 0, 0.7488], ["O", "4c", 0.2786, 0, 0.2579], ["O", "4d", 0, 0.2089, 0.5233], ["O", "4e", 0.5, 0.2099, 0.4674]], "relaxed_in": "r²SCAN", "starting_structure": "a calculated one from the Materials Project"}, "ground_state": {"method": "r²SCAN", "program": "our DFT code", "energy_above_hull_meV_per_atom": 91, "magnetic_order": "none"}, "run_times": {"this_property": ["Our DFT code, r²SCAN single point with density of states (13 atoms, 100 k-points, 1,089-point k-mesh for the density of states): 27 s on 16 vCPUs (AMD EPYC)."]}}